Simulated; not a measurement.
{"formula": "Sr5La3Mn4W4O24", "space_group": "P1", "property": "relaxed structure and formation energy", "method": {"name": "r²SCAN+U (U = 1.7 eV on Mn and 3 eV on W)", "program": "dft", "known_error": "On oxides and halides with a U in our tests, it missed measured formation enthalpies by 0.03 eV per atom and volumes by 1% on average. Its competing phases and elements may have used any of our builds. Put on one zero, their energies agreed within 0.13 meV per atom in nine of ten, but about one magnetic run in fifty ended in another state."}, "notes": ["The values with spin–orbit coupling rest on a further run, with no atom moved and the spins started along c. All the others leave it out.", "The hull is built from a list of measured and predicted phases of these elements, in the same method. Most of those were relaxed by a learned potential and then loosely by DFT, which in a few left the potential's cell as it was.", "The energies of the metals with a U, and of O₂, F₂ and Cl₂, each have a shift that is fitted to measured formation enthalpies.", "A label such as Sr1 counts that element's sites, in the structure's order.", "The formation energy is relative to fcc Sr (ferromagnetic in r²SCAN, unlike the real metal; the moments lower that metal by about 8 meV per Sr atom), double hcp La, Mn's fitted energy, W's fitted energy and O₂'s fitted energy.", "Our list of phases has no other structure of this formula, so none was compared.", "The relaxed crystal is itself among the listed phases, one from the Materials Project.", "The formation energy isn't corrected for spin–orbit coupling.", "The gap in r²SCAN+U may be too narrow, but a U on Mo or W can also open a gap in a crystal that is really a metal.", "The magnetic orders were compared without spin–orbit coupling, which is strong on W, and can change which is lowest.", "r²SCAN+U can choose the wrong magnetic order, or give one to a crystal that really has none."], "caution": "Some of these results are doubtful; see the notes after them.", "structure": {"cell": {"a": 8.072, "b": 8.109, "c": 9.86, "alpha": 114.73, "beta": 114.41, "gamma": 89.3}, "sites": [["Sr", "1a", 0, 0, 0], ["Sr", "1a", 0.0115, 0.5012, 0.9958], ["Sr", "1a", 0.2136, 0.7222, 0.499], ["Sr", "1a", 0.5019, 0.504, 0.9933], ["Sr", "1a", 0.7135, 0.2167, 0.4977], ["La", "1a", 0.2207, 0.2074, 0.5009], ["La", "1a", 0.5213, 0.9946, 0.0008], ["La", "1a", 0.7276, 0.7129, 0.5033], ["Mn", "1a", 0.1127, 0.1093, 0.7524], ["Mn", "1a", 0.3641, 0.8571, 0.2491], ["Mn", "1a", 0.6109, 0.6034, 0.7459], ["Mn", "1a", 0.8632, 0.3612, 0.2464], ["W", "1a", 0.1136, 0.6087, 0.7485], ["W", "1a", 0.3599, 0.3587, 0.2465], ["W", "1a", 0.6148, 0.1074, 0.7488], ["W", "1a", 0.862, 0.8576, 0.2485], ["O", "1a", 0.0492, 0.4588, 0.5125], ["O", "1a", 0.0485, 0.8295, 0.7058], ["O", "1a", 0.1096, 0.3735, 0.206], ["O", "1a", 0.1278, 0.8514, 0.2915], ["O", "1a", 0.1683, 0.3787, 0.7746], ["O", "1a", 0.1893, 0.7527, 0.9811], ["O", "1a", 0.2807, 0.1835, 0.0136], ["O", "1a", 0.3572, 0.0541, 0.7015], ["O", "1a", 0.3771, 0.5642, 0.2017], ["O", "1a", 0.3421, 0.1511, 0.2934], ["O", "1a", 0.378, 0.6782, 0.7943], ["O", "1a", 0.4524, 0.5255, 0.4793], ["O", "1a", 0.546, 0.9479, 0.5048], ["O", "1a", 0.5452, 0.3247, 0.6988], ["O", "1a", 0.5988, 0.8817, 0.2067], ["O", "1a", 0.6144, 0.3433, 0.2878], ["O", "1a", 0.6649, 0.8871, 0.7908], ["O", "1a", 0.6786, 0.2508, 0.9906], ["O", "1a", 0.7778, 0.7003, 0.017], ["O", "1a", 0.8483, 0.5535, 0.6988], ["O", "1a", 0.8797, 0.083, 0.2137], ["O", "1a", 0.8403, 0.6411, 0.296], ["O", "1a", 0.8642, 0.1666, 0.7914], ["O", "1a", 0.9531, 0.0184, 0.4849]], "relaxed_in": "r²SCAN+U (U = 1.7 eV on Mn and 3 eV on W)", "before_relaxation": {"source": "a calculated one from the Materials Project", "space_group": "P1", "cell": {"a": 8.174, "b": 8.205, "c": 9.945, "alpha": 114.09, "beta": 114.07, "gamma": 90.17}, "sites": [["Sr", "1a", 0, 0, 0], ["Sr", "1a", 0.0161, 0.4895, 0.9963], ["Sr", "1a", 0.234, 0.7373, 0.5001], ["Sr", "1a", 0.5038, 0.5043, 0.9979], ["Sr", "1a", 0.7352, 0.2351, 0.5039], ["La", "1a", 0.245, 0.2176, 0.5044], ["La", "1a", 0.5246, 0.986, 0.0001], ["La", "1a", 0.7515, 0.7243, 0.5052], ["Mn", "1a", 0.1248, 0.1142, 0.7533], ["Mn", "1a", 0.3741, 0.8624, 0.25], ["Mn", "1a", 0.6243, 0.6099, 0.7495], ["Mn", "1a", 0.8762, 0.3656, 0.2498], ["W", "1a", 0.1258, 0.6142, 0.7505], ["W", "1a", 0.3752, 0.3644, 0.2513], ["W", "1a", 0.6251, 0.1131, 0.7519], ["W", "1a", 0.8724, 0.8642, 0.2499], ["O", "1a", 0.0653, 0.4527, 0.5151], ["O", "1a", 0.0746, 0.8299, 0.6962], ["O", "1a", 0.1195, 0.353, 0.2038], ["O", "1a", 0.1443, 0.8877, 0.3038], ["O", "1a", 0.1666, 0.3896, 0.788], ["O", "1a", 0.1961, 0.7689, 0.9823], ["O", "1a", 0.3092, 0.1924, 0.0206], ["O", "1a", 0.3575, 0.0712, 0.6933], ["O", "1a", 0.3684, 0.5712, 0.2014], ["O", "1a", 0.3795, 0.157, 0.3036], ["O", "1a", 0.3959, 0.6699, 0.8058], ["O", "1a", 0.4554, 0.5296, 0.4827], ["O", "1a", 0.558, 0.9441, 0.512], ["O", "1a", 0.5698, 0.3258, 0.6936], ["O", "1a", 0.6034, 0.8613, 0.1984], ["O", "1a", 0.6354, 0.3795, 0.302], ["O", "1a", 0.6594, 0.8943, 0.7998], ["O", "1a", 0.695, 0.2696, 0.9883], ["O", "1a", 0.7977, 0.6989, 0.0193], ["O", "1a", 0.8542, 0.5734, 0.6921], ["O", "1a", 0.8559, 0.0811, 0.1956], ["O", "1a", 0.876, 0.6508, 0.3083], ["O", "1a", 0.8872, 0.1556, 0.801], ["O", "1a", 0.9557, 0.0311, 0.4834]]}}, "values": {"formation_energy_eV_per_atom": -2.845, "energy_above_hull_meV_per_atom": 17, "band_gap_eV": 1.23, "density_g_per_cm3": 6.96, "volume_Å3_per_atom": 13.09, "magnetic_order": "ferrimagnetic", "kind_of_order_is_decided_in_this_method": false, "net_moment_μB_per_formula_unit": 17.0, "band_gap_with_spin_orbit_eV": 1.19, "dimensions_of_bonding": 3, "is_polar": true, "nearest_neighbours_Å": {"W–O": 1.9, "Mn–O": 2.1, "La–O": 2.39, "Sr–O": 2.48}, "neighbours": {"Sr1": "9 O at 2.50 to 3.14 Å [2 more O at 3.27 to 3.35 Å]", "Sr2 and Sr4": "8 O at 2.48 to 2.89 Å [more O from 3.21 Å]", "Sr3": "10 O at 2.50 to 3.23 Å [2 more O at 3.40 to 3.46 Å]", "Sr5": "12 O (8 at 2.51 to 2.84 and 4 at 3.27 to 3.39 Å)", "La1": "8 O at 2.42 to 2.80 Å [2 more O at 3.33 to 3.34 Å]", "La2 and La3": "8 O at 2.39 to 2.94 Å [more O from 3.15 Å]", "Mn1, Mn2, Mn3 and Mn4": "6 O at 2.10 to 2.26 Å [MnO₆ octahedron, angles 85 to 96°]", "W1, W3 and W4": "6 O at 1.90 to 2.03 Å [WO₆ octahedron, angles 85 to 94°]", "W2": "6 O at 1.90 to 1.95 Å [WO₆ octahedron]", "O1 and O13": "1 W at 1.95 to 2.02 Å, 1 Mn at 2.11 to 2.19 Å, 1 La at 2.39 to 2.44 Å and 2 Sr (1 at 2.61 to 2.62 and 1 at 3.23 to 3.28 Å)", "O2, O5, O10, O11, O14, O15 and O22": "1 W at 1.95 to 2.03 Å, 1 Mn at 2.13 to 2.26 Å, 1 La at 2.41 to 2.68 Å and 2 Sr at 2.52 to 2.86 Å", "O3 and O23": "1 W at 1.90 Å, 1 Mn at 2.19 to 2.20 Å (W–O–Mn 155 to 156°) and 3 Sr at 2.52 to 2.87 Å", "O4 and O20": "1 W at 2.00 to 2.01 Å, 1 Mn at 2.12 to 2.15 Å (W–O–Mn 155 to 157°), 2 Sr (1 at 2.52 and 1 at 2.88 to 2.89 Å) and 1 La at 2.62 to 2.64 Å", "O6": "1 W at 1.90 Å, 1 Mn at 2.18 Å (W–O–Mn 157°) and 2 Sr at 2.50 and 2.60 Å", "O7, O12, O18 and O24": "1 W at 1.91 to 2.00 Å, 1 Mn at 2.10 to 2.19 Å (W–O–Mn 149 to 157°), 1 La at 2.47 to 2.58 Å and 1 Sr at 2.48 to 2.65 Å", "O8, O16, O17 and O21": "1 W at 1.94 to 2.01 Å, 1 Mn at 2.15 to 2.23 Å (W–O–Mn 154 to 159°), 1 Sr at 2.50 to 2.52 Å and 2 La at 2.61 to 2.94 Å", "O9": "1 W at 1.91 Å, 1 Mn at 2.23 Å (W–O–Mn 153°), 2 Sr at 2.52 and 2.70 Å and 1 La at 2.90 Å", "O19": "1 W at 1.90 Å, 1 Mn at 2.21 Å (W–O–Mn 157°) and 3 Sr (1 at 2.48, 1 at 2.63 and 1 at 3.14 Å)"}, "shortest_distances_of_other_pairs_Å": {"Sr–Mn": 3.29, "Sr–W": 3.29, "La–W": 3.31, "La–Mn": 3.31, "Sr–La": 3.87, "Mn–W": 3.95, "Sr–Sr": 3.97}, "lowest_mixture_of_other_formulas": [{"formula": "Sr2MnWO6", "space_group": "P2_1/c", "share_of_atoms": 0.5, "formation_energy_eV_per_atom": -2.785, "structure_is_from": "the Materials Project"}, {"formula": "SrLa2WO7", "space_group": "P2_1/c", "share_of_atoms": 0.275, "formation_energy_eV_per_atom": -3.29, "structure_is_from": "the Materials Project"}, {"formula": "La2WO6", "space_group": "P2_12_12_1", "share_of_atoms": 0.113, "formation_energy_eV_per_atom": -3.272, "structure_is_from": "the Materials Project"}, {"formula": "MnO", "space_group": "Fm-3m", "share_of_atoms": 0.1, "formation_energy_eV_per_atom": -1.97, "structure_is_from": "the Materials Project"}, {"formula": "W", "share_of_atoms": 0.013}], "energy_above_that_mixture_meV_per_atom": 17}, "notes_on_the_results": {"notes": ["DFT reaches this structure both by itself and after a learned potential has taken the relaxation's first steps. No distortion of lower symmetry was looked for, except any that an order of spins or orbitals brings, so the crystal may be unstable against one.", "Through its 8 to 12 O, each Sr shares faces with 0 to 1 Sr, 0 to 3 La, 1 to 4 Mn and 1 to 4 W, edges with 0 to 4 Sr, 0 to 3 La, 0 to 3 Mn and 0 to 3 W, and corners with 1 to 10 Sr, 1 to 4 La, 0 to 1 Mn and 0 to 1 W. Through its 8 O, La1 shares faces with 2 Sr, 1 Mn and 1 W, edges with 3 Sr, 2 Mn and 2 W, and corners with 3 Sr, 2 La, 1 Mn and 1 W. Through its 8 O, La2 shares faces with 1 Sr, 1 Mn and 1 W, edges with 3 Sr, 2 Mn and 2 W, and corners with 2 Sr, 4 La, 1 Mn and 1 W. Through its 8 O, La3 shares faces with 1 Sr, 1 Mn and 1 W, edges with 4 Sr, 2 Mn and 2 W, and corners with 3 Sr, 2 La, 1 Mn and 1 W. Through its 6 O, each Mn shares faces with 2 to 3 Sr and 0 to 1 La, edges with 1 to 3 Sr and 1 to 2 La, and corners with 0 to 1 Sr, 0 to 1 La and 6 W. Through its 6 O, each W shares faces with 1 to 3 Sr and 0 to 1 La, edges with 2 to 3 Sr and 1 to 2 La, and corners with 0 to 1 Sr, 0 to 1 La and 6 Mn.", "The lowest calculated mixture of competing phases rests on the fitted energy of W, with which that metal's compounds are usually off by 0.1 eV for each of its atoms, and seldom by over 0.3. Alloys and other metal-rich compounds of W are left out in r²SCAN+U, and one of them might lower the mixture.", "The magnetic order is undecided, since the lowest states are too close to rank with confidence.", "The gap depends on the order: in r²SCAN+U and on the same k-points, another state, with opposed spins and no net moment, has a gap that is 0.15 eV wider.", "Occupations of the d shells' natural orbitals, out of 1 for each spin, with U = 1.7 eV on Mn and 3 eV on W: Mn1, majority 1.00, 0.99 × 3, 0.98 and minority 0.10, 0.09, 0.04, 0.03 × 2; Mn2, majority 0.99 × 3, 0.98 × 2 and minority 0.10, 0.08, 0.04 × 2, 0.03; Mn3, majority 1.00, 0.99 × 2, 0.98 × 2 and minority 0.10, 0.09, 0.05, 0.04, 0.03; Mn4, majority 1.00, 0.99 × 2, 0.98 × 2 and minority 0.10, 0.09, 0.05, 0.04, 0.03. Other sites are left out.", "The electrons with a U may settle in several states, and this is the lowest that a search found in this cell.", "Whether the band gap is direct is left open, since the calculated cell is nearly 2 copies of a smaller one, whose bands it folds together."]}, "run_times": {"relaxation_and_ground_state": ["The learned potential PET-OMat, first guess at the structure, which DFT may not use (40 atoms): 11 s on 4 vCPUs (Intel Xeon).", "r²SCAN+U single point, 2 runs (40 atoms, 3×3×3 k-mesh, spin-polarised): 5 s each on one H100 GPU.", "r²SCAN+U single point, 2 runs (40 atoms, 3×3×3 k-mesh, spin-polarised): 4.8 to 5.3 min each on 4 vCPUs (Intel Xeon Platinum 8488C).", "r²SCAN+U single point, 79 runs (spin-polarised): from 19 s (40 atoms, 12 k-points, light settings) to 3.4 min (40 atoms, 96 k-points) on 16 vCPUs, summing to 94 min.", "r²SCAN+U search for the lowest filling of the orbitals (40 atoms, 8 k-points, spin-polarised, light settings): 88 s on one H100 GPU.", "r²SCAN+U search for the lowest filling of the orbitals, 2 runs (40 atoms, 8 k-points, spin-polarised, light settings): 38 s to 7.6 min each on 16 vCPUs (AMD EPYC).", "r²SCAN+U relaxation, 4 runs (spin-polarised): from 71 s (40 atoms, 12 k-points, 11 steps) to 3.9 min (40 atoms, 3×3×3 k-mesh, 13 steps) on 16 vCPUs (AMD EPYC), summing to 10 min.", "r²SCAN+U single point with band energies, 4 runs (40 atoms, spin-polarised): from 43 s (12 k-points, bands at 18 k-points) to 4.1 min (96 k-points, bands at 67 k-points) on 16 vCPUs (AMD EPYC), summing to 12 min.", "r²SCAN+U+SOC single point with band energies (40 atoms, 12 k-points, bands at 18 k-points): 2.1 min on 16 vCPUs (AMD EPYC).", "Together these used 35 vCPU-hours and 98 s of an H100."]}}